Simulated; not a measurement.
{"material": "amorphous Si₄₈B₁₈Zn₁₈K₁₆ oxide", "nominal_atomic_percent": {"B": 7.23, "K": 6.43, "O": 59.84, "Si": 19.28, "Zn": 7.23}, "how_its_cells_were_made": "The learned potential PET-MAD-S 1.6 cooled 6 melts of about 100 atoms (starting temperature 4100 to 4400 K) at 110 to 120 K/ps, with its pressure corrected to DFT's, to 45% of their starting temperature, and then to 300 K in a few ps. VASP, in r²SCAN+rVV10 without spin, then relaxed each glass's atoms and volume at 0 K. Springs kept the hot anions from pairing. So fast a quench leaves more disorder than a real glass has, and the composition may really crystallise or unmix.", "caution": "Some of these results are doubtful; see the notes after them.", "cells": 6, "density": {"method": "The volume that VASP's r²SCAN+rVV10 gave after the learned potential's quench.", "known_error": "It was 4% from the measured density (root mean square) in 45 oxide glasses and dense films.", "caution": "Some of these results are doubtful; see the notes after them.", "g_per_cm3": 2.52, "notes_on_the_results": {"caution": ["In cell 2, 9.8% of the volume lies over 2.2 Å from any atom, where another cell of this glass has 3%. Such holes can put the density, the conductivity and the dielectric constants far under a dense film's."]}}, "thermal_conductivity": {"method": "Calculated by the harmonic theory of Allen and Feldman, in r²SCAN+rVV10 without spin, by our plane-wave PAW DFT code. That relaxed each cell's atoms again at its volume, to 0.003 eV/Å, and found its force constants by perturbation theory, at 500 eV and Γ. They were interpolated to 4×4×4 wavevectors, with the long-ranged forces of the Born charges. A mode's diffusivity sums its couplings to the others by the heat flux, and we gave that sum's delta function a Gaussian's standard deviation of 1.3 to 1.4 meV, which is four spacings of the lower half of the modes. The modes have Bose–Einstein statistics, and the structure is frozen at every temperature. Anharmonicity, the long free paths of sound waves, any electrons' heat and a film's interfaces are left out.", "known_error": "It usually reads low, and it failed its check on films. For about 55 bulk oxide glasses at room temperature, it gave a median 0.8 of the measured value, and 0.65 to 1.1 for eight in ten. About a quarter of those were measured as diffusivities, which we multiplied by our own heat capacities. For 19 oxide and nitride films the median was 0.8 too, but that range was 0.5 to 1.6, and it predicted the changes between one laboratory's films no better than assuming none. In–Zn and In–Ga–Zn oxides read 0.45 to 0.75, and no oxide of Hf or Zr could be checked. Other temperatures are nearly unchecked, and the cold values can be much lower still, as Si₃N₄'s was at 100 K.", "numerical_tests": "In tests on three to fourteen oxide cells each, other k-points, a higher cutoff or HSE06 moved the value at 300 K by under 2%. Twice the atoms moved Al₂O₃'s by 2%, and SiO₂'s by −1 ± 8%. VASP's force constants, with our own sum, agreed within 3% in two cells.", "cautions": ["Some of these results are doubtful; see the notes after them."], "at_300_k_w_per_m_k": 0.538, "its_standard_error_over_the_cells": 0.02, "by_cell_at_300_k_w_per_m_k": {"1": 0.571, "2": 0.497, "3": 0.602, "4": 0.474, "5": 0.524, "6": 0.562}, "thermal_diffusivity_at_300_k_mm2_per_s": 0.31, "by_temperature_w_per_m_k": {"100 K": 0.324, "150 K": 0.409, "200 K": 0.466, "250 K": 0.507, "300 K": 0.538, "400 K": 0.583, "500 K": 0.611, "600 K": 0.631}, "notes_on_the_results": {"cautions": ["In cell 6, some interpolated modes away from Γ are imaginary, and are left out."]}}, "minimum_thermal_conductivity": {"method": "Cahill and Pohl's formula, for comparison, with the speeds of sound from Voigt's averages of VASP's r²SCAN+rVV10 elastic constants. For those a learned potential proposed how the ions follow a strain.", "known_error": "For about 75 oxides and nitrides, the value at 300 K was a median 1.0 times the measured one, and 0.7 to 1.6 for eight in ten. Such cells' Young's moduli average about a fifth under the measured ones, so the speeds are probably a tenth low.", "longitudinal_and_transverse_speeds_km_per_s": [4.33, 2.5], "at_300_k_w_per_m_k": 0.79, "at_high_temperature_w_per_m_k": 0.85}, "thermodynamics": {"method": "Our harmonic sums over the same r²SCAN+rVV10 modes of our DFT code, at constant volume.", "known_error": "They weren't checked against measurements. They leave out anharmonicity, expansion, the glass transition and the configurational entropy.", "heat_capacity_j_per_g_k": {"100 K": 0.309, "150 K": 0.434, "200 K": 0.535, "250 K": 0.619, "300 K": 0.689, "400 K": 0.797, "500 K": 0.87, "600 K": 0.921}, "vibrational_entropy_at_300_k_j_per_k_and_mole_of_atoms": 18.0, "zero_point_energy_mev_per_atom": 95.2}, "vibrations": {"method": "Our sums over the same harmonic r²SCAN+rVV10 modes and Allen–Feldman diffusivities of our DFT code, with the cells pooled. A participation ratio is 1 where all atoms share a mode's energy equally.", "known_error": "They weren't checked against measurements. In four cells of various glasses, VASP's wavenumbers agreed within about 5 cm⁻¹ (root mean square). So small a cell describes the lowest band poorly, and overstates a localised mode's participation ratio.", "columns": ["per cent of the modes", "their mean diffusivity in mm²/s", "per cent of the conductivity at 300 K", "their mean participation ratio at Γ", "per cent of the infrared intensity at Γ, by the Born charges of every cell"], "by_wavenumber_per_cm": {"0 to 100": [11.5, 0.533, 30.7, 0.24, 0.6], "100 to 200": [16.0, 0.393, 30.6, 0.32, 2.1], "200 to 300": [10.9, 0.278, 13.7, 0.38, 1.7], "300 to 400": [9.8, 0.244, 9.6, 0.38, 3.0], "400 to 500": [9.7, 0.202, 6.8, 0.35, 6.4], "500 to 600": [6.8, 0.138, 2.8, 0.25, 4.3], "600 to 700": [5.6, 0.12, 1.6, 0.21, 3.5], "700 to 800": [5.5, 0.158, 1.7, 0.22, 4.9], "800 to 900": [4.0, 0.074, 0.5, 0.14, 5.3], "900 to 1000": [4.3, 0.087, 0.4, 0.11, 15.0], "1000 to 1100": [7.3, 0.173, 1.1, 0.17, 23.2], "1100 to 1200": [4.3, 0.175, 0.5, 0.13, 11.5], "1200 to 1300": [1.3, 0.093, 0.1, 0.05, 5.0], "1300 to 1400": [1.4, 0.095, 0.0, 0.03, 6.7], "1400 to 1500": [1.3, 0.069, 0.0, 0.04, 5.1], "1500 to 1600": [0.3, 0.025, 0.0, 0.02, 1.3], "2000 to 2100": [0.1, 0.013, 0.0, 0.02, 0.6]}}, "dielectric_response": {"method": "Perturbation theory in r²SCAN+rVV10 by our DFT code, on a shifted 2×2×2 mesh, with the ions' part from the harmonic modes at Γ. One soft mode can dominate that part in a cell, so these are medians over every cell.", "known_error": "These weren't themselves checked against measurements. In 356 oxide cells both constants were a median 2% above those of a method in VASP, whose static constant erred by about 25% against measured oxides. That one was 1.6 to 1.8 times too high for five of nine films with much La or Zr, and only 0.4 to 0.6 of the four highest measured constants, those of Nb₂O₅, SrTa₂O₆, LaLuO₃ and a bismuth borate.", "electronic_dielectric_constant": 2.29, "static_dielectric_constant": 5.71, "mean_born_charges_e": {"B": 2.05, "K": 1.19, "O": -1.6, "Si": 3.1, "Zn": 1.9}}, "notes_on_the_results": {"caution": ["In these cells, as last relaxed in r²SCAN+rVV10 by our DFT code, boron has only two neighbours within 2 Å at 2 of 43 sites. The learned potential's fast quench often leaves such atoms, which a real glass needn't have. In r²SCAN+rVV10, cells with them typically have a harmonic mode at 1,800 to 2,100 cm⁻¹, which cells without them lack."]}, "run_times": ["r²SCAN+rVV10 relaxation, perturbation theory with a field and Allen–Feldman sums in our DFT code, 6 runs (98 to 102 atoms): 524 to 711 s each on 16 vCPUs (AMD EPYC)."]}